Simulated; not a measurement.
{"formula": "RuO2", "space_group": "Pa-3", "property": "the elastic constants, and the bulk, shear and Young's moduli, in HSE06+D3", "method": {"name": "small strains in HSE06, starting from the crystal as relaxed in HSE06+D3", "program": "dft", "run_in": "HSE06+D3", "in_general": "The crystal is relaxed in HSE06, with D3 dispersion if its ground state is in HSE06+D3 or has layers, chains or molecules, and strained slightly along each independent direction, in its magnetic order. Each cell's atoms are relaxed on a coarse k-mesh, and r²SCAN's change of stress on a fine one corrects for that, except in magnetic, correlated or nearly gapless insulators. The moduli are Hill's means at 0 K. The DFT code relaxes the crystal and each strained cell's atoms, and gives the stresses. Our own scripts combine them and fit the constants."}, "caution": "Some of these results are doubtful; see the notes after them.", "values": {"bulk_modulus_in_HSE06+D3_in_GPa": null, "shear_modulus_in_HSE06+D3_in_GPa": null, "Young's_modulus_in_HSE06+D3_in_GPa": null}, "structure": {"cell": {"a": 4.821}, "sites": [["Ru", "4a", 0, 0, 0], ["O", "8c", 0.3492, 0.3492, 0.3492]], "relaxed_in": "HSE06+D3", "starting_structure": "a calculated one from the Materials Project"}, "notes_on_the_results": {"notes": ["There are no reliable elastic constants in HSE06+D3. A strained cell lies 0.9 meV per atom higher than it would if its stress were linear in the strain, so the stresses give no reliable elastic constants. That can happen where a strain lets an open shell's orbitals or spins settle into another state, or where the crystal is near an instability.", "A linear fit to the stresses all the same gives, in GPa, C₁₁ = 506, C₁₂ = 215, C₄₄ = 196 (atoms relaxed under strains of about 1%, averaged over magnetic domains). Hill's mean of those gives a bulk modulus of 312 GPa and a shear modulus of 174 GPa. These numbers may be far off, and don't count as results."]}, "run_times": {"this_calculation": ["HSE06+D3 relaxation in a fixed cell for the elastic constants, 7 runs (12 atoms, 5×5×5 k-mesh, spin-polarised): from 7.2 min (4 steps) to 28 min (5 steps) on 16 vCPUs, summing to 2.0 h."]}}